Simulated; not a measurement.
{"formula": "Ba2Pd2Sn", "space_group": "C2/c", "property": "electric field gradients and quadrupole couplings", "method": {"name": "r²SCAN", "program": "our DFT code", "known_error": "In our tests on 74 crystals, 83 quadrupole couplings of various elements lay typically 10% from the measured ones, and within 25% four times in five, though small ones can be far off."}, "notes": ["The gradients are for atoms at rest. Vzz is the tensor's principal value of largest size. A coupling is the size of eQVzz/h, for the isotope's tabulated quadrupole moment Q (Stone, IAEA, INDC(NDS)-0833, 2021).", "Spin–orbit coupling is left out, which can move the gradients at and beside Sn. In our tests it moved some heavy elements' by next to nothing, and Bi's in Bi₂Se₃ by over half.", "The gradient at Pd is what is left of large parts that cancel. In our repeats of gradients over 0.3 × 10²¹ V/m² that passed our other checks, our DFT code's and VASP's sizes differed by over a quarter at 3 of 36 sites of Pd and 12 of 55 of Pt."], "caution": "Some of these results are doubtful; see the notes after them.", "structure": {"cell": {"a": 10.638, "b": 6.248, "c": 8.676, "beta": 103.37}, "sites": [["Ba", "8f", 0.1475, 0.1409, 0.1447], ["Pd", "8f", 0.1312, 0.369, 0.4984], ["Sn", "4e", 0, 0.6239, 0.25]], "relaxed_in": "r²SCAN", "starting_structure": "a calculated one from the Alexandria database"}, "values": {"sites": {"Ba": {"Vzz_1e21_V_per_m2": -10.8, "asymmetry": 0.78, "Vzz_axis": "towards a neighbouring Sn", "isotope": "137Ba", "quadrupole_coupling_size_MHz": 61.8, "highest_NQR_line_MHz": 33.9}, "Pd": {"Vzz_1e21_V_per_m2": 13.2, "asymmetry": 0.11, "isotope": "105Pd", "quadrupole_coupling_size_MHz": 211, "highest_NQR_line_MHz": 63.2}, "Sn": {"Vzz_1e21_V_per_m2": 4.23, "asymmetry": 0.67}}}, "ground_state": {"method": "r²SCAN", "program": "our DFT code", "energy_above_hull_meV_per_atom": 44, "magnetic_order": "none"}, "notes_on_the_results": {"notes": ["At Pd and Sn, a coarser mesh of k-points may change the gradient by up to a quarter, or by 0.04 × 10²¹ V/m² where it is small.", "The remaining notes are on the crystal's structure and ground state.", "The crystal lies 44 meV per atom above another structure of this formula, one built by analogy with a form of Sr₂Pd₂Al, in space group Fdd2."]}, "run_times": {"this_property": ["Our DFT code, r²SCAN single point with electric field gradients, 2 runs (10 atoms): 25 s (672 k-points) and 48 s (1,521 k-points) on 16 vCPUs (Intel Xeon)."]}}